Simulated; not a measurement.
{"property": "migration barrier, by several methods", "host": "BAs", "host_structure": "zinc-blende", "defect": "interstitial Mn", "charge": 0, "unpaired_electrons": 3, "definition": "The highest point of the lowest path that was found on which the guest can travel without end in at least one direction, counted from the defect's lowest form (a form is a relaxed local minimum), at a fixed charge and spin. As for diffusion in equilibrium, the path needn't pass through that form, though a guest that starts there has to get out of it first. The guest may take a host atom's site while that atom stays beside it (within 3.3 Å for the lowest form, unless the path has a lower one, and about 4.7 Å on the way, or 0.3 Å more in the larger cell). It leaves out the energy to form the defect, and any trapping at others. That path is r²SCAN's, for travel in all three dimensions. A rough first look in r²SCAN tried the charges +3, +2, +1 and 0, and set aside +3, for which it had no lowest form that held its carriers. This one was taken as the lowest of the rest over part of the gap. It needn't be the stable one at a given Fermi level.", "in_every_method": "The structures are r²SCAN's, in fixed supercells on the host's r²SCAN lattice, and the other methods' values are at those. A method shares the doubts of those that it builds on. There is no zero-point, thermal or spin–orbit term, and the two functionals have no added dispersion term. The number of unpaired electrons is held.", "check_against_measurements": "Only the two functionals were set against measurements of anything like this defect. The search can miss a lower form or path, which no later method would mend, and a measured barrier can include trapping or be along a harder direction.", "methods": [{"method": "r²SCAN", "program": "dft", "how": "Plane-wave PAW DFT, on the host's r²SCAN lattice, with the supercell fixed and all atoms free. Forms were relaxed from many starts and joined by climbing-image elastic bands, in r²SCAN at 420 eV, in 64 sites with 2×2×2 k-points. The search then went on from its low forms and hops in 216 sites with one mean-value k-point. In all it took 83 relaxations and 43 bands in r²SCAN. r²SCAN's barrier is from single points on the deciding structures, at 520 eV with 2×2×2 k-points. Those runs were made earlier, and aren't among the times below.", "known_error": "It missed 10 loosely measured barriers of interstitials, most in nitrides, by 0.43 eV on average (at worst 1.15 too low).", "barrier_eV": 1.84}, {"method": "HSE06", "program": "dft", "how": "r²SCAN's value, plus the change from r²SCAN to HSE06 in self-consistent single points, in 64 sites at 520 eV with 2×2×2 k-points.", "known_error": "With its own structures it did about as well as r²SCAN on those.", "barrier_eV": 1.81}, {"method": "RPA+ on r²SCAN's orbitals", "program": "dft", "how": "r²SCAN's value, plus the change from r²SCAN to exact exchange with random-phase correlation and a local short-range correction, evaluated once on r²SCAN's orbitals. That is for the whole cell of 64 sites at 500 eV, without the cores' correlation, at the one k-point (½, ½, 0).", "known_error": "It wasn't checked on this sort of defect, and was no nearer than r²SCAN to other guests' measured barriers. Another k-point moved its change by up to 0.24 eV in a test with a small gap, and by 0.03 or less in four others.", "barrier_eV": 1.82, "each_run_with_its_scf": ["17.1 minutes on 32 vCPUs, with 23 GiB", "17.8 minutes on 32 vCPUs, with 23 GiB"]}, {"method": "RPA+ on HSE06's orbitals", "program": "dft", "how": "HSE06's value, plus the change from HSE06 to exact exchange with random-phase correlation and a local short-range correction, evaluated once on HSE06's orbitals. That is for the whole cell of 64 sites at 500 eV, without the cores' correlation, at the one k-point (½, ½, 0).", "known_error": "It wasn't checked on this sort of defect, and was no nearer than r²SCAN to other guests' measured barriers. Other k-points moved its change by up to 0.05 eV in five hops in Si and Ge.", "barrier_eV": 1.83, "each_run_with_its_scf": ["25.6 minutes on 32 vCPUs, with 28 GiB", "24.0 minutes on 32 vCPUs, with 28 GiB"]}, {"method": "CCSD(T) embedded in RPA+", "program": "dft", "how": "The value in RPA+ on HSE06's orbitals, plus the change when coupled cluster with singles, doubles and perturbative triples replaces it for a region around the defect, in the same cell and at the same k-point. It keeps about 8 to 11 virtual natural orbitals for each occupied one, with an MP2 correction for more. The rest of the crystal stays in RPA+.", "known_error": "It wasn't checked on this sort of defect, and was no nearer than r²SCAN to other guests' measured barriers. A larger region or more virtual orbitals moved it by up to 0.03 eV in five simple closed-shell hops.", "why_null": "It wasn't run, since a region of whole shells, with all the nearest neighbours of the atoms that change, would have over about 33 occupied orbitals, the limit that was set for these machines' memory.", "barrier_eV": null}], "structures": {"about": "r²SCAN's places in the smaller cell, in Å, of the atoms near the change, at the minimum and then at the saddle, where like atoms are paired by nearness. The saddle needn't lie beside the minimum, so the arrows needn't show a single hop, and an atom's periodic image may be nearer to the guest than the place that is shown.", "unit_cell_ang": [[4.784, 0.0, 0.0], [0.0, 4.784, 0.0], [0.0, 0.0, 4.784]], "supercell_ang": [[0.0, 0.0, 9.568], [9.568, 0.0, 0.0], [0.0, 9.568, 0.0]], "atoms": ["Mn 0.00 0.00 0.00 → -0.98 -0.84 -0.77", "B -1.24 -1.16 1.24 → -1.32 -1.10 1.27", "B -1.23 1.24 -1.16 → -1.18 1.23 -1.19", "B 1.17 1.24 1.23 → 1.18 1.20 1.20", "As -2.51 0.02 0.02 → -2.71 0.10 0.15", "B 1.27 -1.25 -1.26 → 1.25 -1.24 -1.23", "As 0.03 -2.44 -0.02 → 0.17 -2.60 -0.03", "As 0.03 -0.02 -2.45 → 0.10 0.04 -2.57", "As 2.46 -0.02 -0.02 → 2.38 -0.01 0.00", "As -0.01 0.02 2.51 → -0.03 0.02 2.40", "As -0.01 2.52 0.02 → 0.00 2.40 0.00", "As -2.40 -2.38 -2.38 → -2.37 -2.37 -2.36", "B -3.62 -1.20 -1.20 → -3.67 -1.18 -1.15", "B -1.21 -3.59 -1.20 → -1.16 -3.65 -1.21", "B -1.21 -1.20 -3.59 → -1.18 -1.18 -3.64"]}, "run_times": ["r²SCAN single point, in the DFT code, 2 runs (65 atoms): 36 to 44 s each on 16 vCPUs (AMD EPYC).", "HSE06 single point, in the DFT code, 2 runs (65 atoms): 248 to 309 s each on 16 vCPUs (AMD EPYC).", "RPA+ single point on r²SCAN's orbitals, in the DFT code, 2 runs (65 atoms): 1,030 to 1,071 s each on 32 vCPUs (AMD EPYC).", "RPA+ single point on HSE06's orbitals, in the DFT code, 2 runs (65 atoms): 1,441 to 1,535 s each on 32 vCPUs (AMD EPYC)."]}